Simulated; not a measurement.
{"formula": "Zr5C4O", "space_group": "Immm", "property": "electric field gradients and quadrupole couplings", "method": {"name": "r²SCAN", "program": "dft", "known_error": "In our tests on 74 crystals, 83 quadrupole couplings of various elements lay typically 10% from the measured ones, and within 25% four times in five, though small ones can be far off."}, "notes": ["The gradients are for atoms at rest. Vzz is the tensor's principal value of largest size. A coupling is the size of eQVzz/h, for the isotope's tabulated quadrupole moment Q (Stone, IAEA, INDC(NDS)-0833, 2021). A site's number counts its element's sites in the structure's order."], "values": {"sites": {"Zr1": {"Vzz_1e21_V_per_m2": 19.5, "asymmetry": 0.01, "isotope": "91Zr", "quadrupole_coupling_size_MHz": 83.2, "highest_NQR_line_MHz": 25.0}, "Zr2": {"Vzz_1e21_V_per_m2": -1.4, "asymmetry": 0.23, "isotope": "91Zr", "quadrupole_coupling_size_MHz": 5.95, "highest_NQR_line_MHz": 1.77}, "Zr3": {"Vzz_1e21_V_per_m2": -9.46, "asymmetry": 0.4, "isotope": "91Zr", "quadrupole_coupling_size_MHz": 40.3, "highest_NQR_line_MHz": 11.7}, "C1": {"Vzz_1e21_V_per_m2": -0.15, "asymmetry": 0.63}, "C2": {"Vzz_1e21_V_per_m2": 0.59, "asymmetry": 0.76}, "O": {"Vzz_1e21_V_per_m2": 0.55, "asymmetry": 0.65, "Vzz_axis": "along a", "isotope": "17O", "quadrupole_coupling_size_MHz": 0.339, "highest_NQR_line_MHz": 0.095}}}, "structure": {"cell": {"a": 3.322, "b": 4.671, "c": 16.646}, "sites": [["Zr", "2a", 0, 0, 0], ["Zr", "4i", 0, 0, 0.2], ["Zr", "4i", 0, 0, 0.3933], ["C", "4j", 0.5, 0, 0.0973], ["C", "4j", 0.5, 0, 0.3028], ["O", "2d", 0.5, 0, 0.5]], "relaxed_in": "r²SCAN", "starting_structure": "a calculated one from the Alexandria database"}, "ground_state": {"method": "r²SCAN", "program": "dft", "energy_above_hull_meV_per_atom": 13, "magnetic_order": "none"}, "notes_on_the_results": {"notes": ["By Löwdin's projections, O's p orbital along the axis of Vzz holds 1.67 electrons, and the two across it 1.67 each on average. These counts move charge from anions to cations, so they compare only between sites with like neighbours, and to about 0.03 electron. In our tests an imbalance of under 0.2 electron followed the gradient poorly.", "At Zr1, Zr2, Zr3, C1 and C2, a coarser mesh of k-points may change the gradient by up to a quarter, or by 0.04 × 10²¹ V/m² where it is small."]}, "run_times": {"this_property": ["r²SCAN single point with electric field gradients, 2 runs (10 atoms): 11 s (1,620 k-points) and 18 s (3,125 k-points) on 16 vCPUs (AMD EPYC).", "r²SCAN single point (10 atoms, 675 k-points): 25 s on 4 vCPUs (AMD EPYC).", "Together these used 9.4 vCPU-minutes."]}}